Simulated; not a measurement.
{"formula": "Cr5B3", "space_group": "I4/mcm", "property": "surface energy and work function", "of": {"face": "(0 0 1)", "terminations": ["B, with 2 Cr at 1.03 Å beneath it as cut", "2 Cr, with CrB2 at 1.44 Å beneath it as cut"]}, "method": {"name": "r²SCAN on a slab", "program": "dft", "known_error": "In our r²SCAN tests, work functions were 0.2 eV too low on average and up to 0.7 (37 faces of 16 crystals), and five elements' mean surface energies within 21% of measurement; compounds' are untested."}, "notes": ["The slab has no spin, so any moment that Cr would take up at the face is left out.", "The surface stress is rough: in our test on one face of a metal, it went from 0.8 to 1.9 N/m with the mesh and the thickness.", "The cut breaks 41.0 Cr–Cr (2.38 to 2.77 Å) and 34.2 Cr–B (2.25 to 2.47 Å) bonds per nm², for the two new faces together.", "The slab's two sides differ, so its energy and stress are their means, and any pair of numbers is in the order of the terminations.", "The slab is bare and stoichiometric. A learned potential (PET-OMat) chose its cut and starting positions, from which r²SCAN relaxed it, with its middle held. A reconstruction may have been missed, and no other thickness was tried.", "The remaining notes are on the crystal's structure and ground state.", "r²SCAN puts the magnetic metals Cr, Fe and Co too low in energy beside many of their compounds, so one that has been made can seem unstable, most of all where that element is among its competing phases."], "values": {"mean_surface_energy_J_per_m2": 3.64, "work_function_eV": [5.38, 4.29], "mean_tensile_surface_stress_averaged_over_directions_N_per_m": 0.4, "outer_atoms_move_out_from_slab_middle_A": [{"B": -0.38}, {"Cr": -0.09}]}, "measured": ["Measured on Cr5B3 (I4/mcm): work function 2.72 eV (thermionic emission).", "Measured on Cr5B3 (I4/mcm): work function 2.72 eV (extrapolated to 0 K from linear high-temperature dependence).", "Measured on Cr5B3 (I4/mcm): work function 2.74 eV (298 K)."], "structure": {"cell": {"a": 5.41, "c": 9.862}, "sites": [["Cr", "4c", 0, 0, 0], ["Cr", "16l", 0.1714, 0.6714, 0.1459], ["B", "4a", 0, 0, 0.25], ["B", "8h", 0.382, 0.882, 0]], "relaxed_in": "r²SCAN", "starting_structure": "a calculated one from the Materials Project", "slab": {"atoms": 48, "thickness_A": 14.8, "surface_cell": {"a": 5.41, "b": 5.41, "gamma": 90.0}}}, "ground_state": {"method": "r²SCAN", "program": "dft", "energy_above_hull_meV_per_atom": 39, "magnetic_order": "none"}, "notes_on_the_results": {"notes": ["Another cut of this face gives 3.61 J/m²."]}, "run_times": {"this_property": ["The learned potential PET-OMat, first guess at the structure, which DFT may not use (16 atoms): 8 s on 4 vCPUs (Intel Xeon).", "The learned potential PET-OMat, screening and relaxations of candidate slabs, 4 runs (at most 112 atoms): from 46 s (1 face) to 1.9 min (13 faces) on 16 vCPUs, summing to 4.7 min.", "r²SCAN relaxation in a fixed cell, 6 runs (cell with vacuum): from 2.0 min (48 atoms, 49 k-points, 5 steps) to 32 min (96 atoms, 28 k-points, 7 steps) on 16 vCPUs (AMD EPYC), summing to 78 min.", "r²SCAN single point, 12 runs: from 19 s (16 atoms, 1,377 k-points) to 13 min (96 atoms, 45 k-points, cell with vacuum) on 16 vCPUs, summing to 43 min.", "Together these used 34 vCPU-hours.", "These runs were for 6 cuts of its faces together."]}}